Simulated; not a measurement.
{"formula": "Cr2FePd9", "space_group": "P4/mmm", "property": "relaxed structure and formation energy", "method": {"name": "r²SCAN", "program": "dft", "known_error": "On magnetic metals in our tests, it missed measured formation enthalpies by 0.08 eV per atom and volumes by 2% on average. Its competing phases and elements may have used any of our builds. Put on one zero, their energies agreed within 0.13 meV per atom in nine of ten, but about one magnetic run in fifty ended in another state."}, "notes": ["A learned potential took the relaxation's first steps, and DFT finished it. No distortion of lower symmetry was looked for, except any that an order of spins or orbitals brings, so the crystal may be unstable against one.", "The hull is built from a list of measured and predicted phases of these elements, in the same method. Most of those were relaxed by a learned potential and then loosely by DFT, which in a few left the potential's cell as it was.", "In our tests the cohesive energies of 22 transition metals missed by 0.4 eV per atom on average, and a compound carries its elements' errors in proportion.", "The states at the Fermi level are averaged over about 0.1 eV.", "A label such as Pd1 counts that element's sites, in the structure's order.", "Our list of phases has no other structure of this formula, so none was compared.", "r²SCAN puts the magnetic metals Cr, Fe and Co too low in energy beside many of their compounds, so one that has been made can seem unstable, most of all where that element is among its competing phases. In our tests, the formation energies of CoSb, Co₂P, Zr₂Co, HfCo₂, FeGe, FeSi and Cr₃Si lay about 0.1 to 0.2 eV per atom above measured ones, but those of Pt's alloys with Cr or Fe (CrPt₃, FePt, FePt₃ and Fe₃Pt) lay about as far below.", "r²SCAN can give a metal moments that are too large, or that the real one lacks, and can choose the wrong order."], "structure": {"cell": {"a": 3.892, "c": 11.599}, "sites": [["Cr", "2g", 0, 0, 0.3325], ["Fe", "1a", 0, 0, 0], ["Pd", "1c", 0.5, 0.5, 0], ["Pd", "2e", 0, 0.5, 0.5], ["Pd", "2h", 0.5, 0.5, 0.3315], ["Pd", "4i", 0, 0.5, 0.1632]], "relaxed_in": "r²SCAN", "before_relaxation": {"source": "a calculated one from the Alexandria database", "space_group": "P4/mmm", "cell": {"a": 3.898, "c": 11.705}, "sites": [["Cr", "2g", 0, 0, 0.3347], ["Fe", "1a", 0, 0, 0], ["Pd", "1c", 0.5, 0.5, 0], ["Pd", "2e", 0, 0.5, 0.5], ["Pd", "2h", 0.5, 0.5, 0.3326], ["Pd", "4i", 0, 0.5, 0.1651]]}}, "values": {"formation_energy_eV_per_atom": -0.154, "energy_above_hull_meV_per_atom": 6, "cohesive_energy_eV_per_atom": 4.2, "band_gap_eV": 0.0, "states_at_fermi_level_per_eV_per_atom": 1.01, "unenhanced_sommerfeld_coefficient_mJ_per_K2_per_mol_of_atoms": 2.39, "density_g_per_cm3": 10.56, "volume_Å3_per_atom": 14.64, "magnetic_order": "antiferromagnetic", "kind_of_order_is_decided_in_this_method": true, "net_moment_μB_per_formula_unit": 0.0, "dimensions_of_bonding": 3, "is_polar": false, "nearest_neighbours_Å": {"Fe–Pd": 2.71, "Pd–Pd": 2.71, "Cr–Pd": 2.75}, "neighbours": {"Cr": "12 Pd (8 at 2.75 and 4 at 2.76 Å) [cuboctahedron]", "Fe": "12 Pd (8 at 2.71 and 4 at 2.75 Å) [cuboctahedron]", "Pd1": "8 Pd at 2.71 Å and 4 Fe at 2.75 Å [cuboctahedron]", "Pd2": "4 Cr at 2.75 Å and 8 Pd (4 at 2.75 and 4 at 2.76 Å) [cuboctahedron]", "Pd3": "4 Cr at 2.75 Å and 8 Pd at 2.76 Å [cuboctahedron]", "Pd4": "2 Fe at 2.71 Å, 8 Pd (2 at 2.71, 4 at 2.75 and 2 at 2.76 Å) and 2 Cr at 2.76 Å [cuboctahedron]"}, "shortest_distances_of_other_pairs_Å": {"Cr–Fe": 3.86, "Cr–Cr": 3.89, "Fe–Fe": 3.89}, "lowest_mixture_of_other_formulas": [{"formula": "CrPd3", "space_group": "Pm-3m", "share_of_atoms": 0.667, "formation_energy_eV_per_atom": -0.161, "structure_is_from": "the Materials Project"}, {"formula": "Fe2Pd7", "space_group": "Fmmm", "share_of_atoms": 0.25, "formation_energy_eV_per_atom": -0.157, "structure_is_by_analogy": true}, {"formula": "FePd2", "space_group": "I4/mmm", "share_of_atoms": 0.083, "formation_energy_eV_per_atom": -0.161, "structure_is_from": "Alexandria"}], "energy_above_that_mixture_meV_per_atom": 6}, "notes_on_the_results": {"notes": ["The formation energy is relative to antiferromagnetic bcc Cr, ferromagnetic bcc Fe and fcc Pd (ferromagnetic in r²SCAN, unlike the real metal; the moments lower that metal by about 10 meV per Pd atom)."]}, "run_times": {"relaxation_and_ground_state": ["The learned potential PET-OMat, first guess at the structure, which DFT may not use (12 atoms): 12 s on 4 vCPUs (AMD EPYC).", "r²SCAN single point, 7 runs (12 atoms, spin-polarised): from 16 s (50 k-points) to 47 s (243 k-points, light settings) on 4 vCPUs (Intel Xeon), summing to 4.2 min.", "r²SCAN single point, 12 runs (spin-polarised): from 8 s (24 atoms, 100 k-points, light settings) to 63 s (24 atoms, 128 k-points, light settings) on 16 vCPUs, summing to 5.0 min.", "r²SCAN relaxation, 2 runs (spin-polarised, 5 steps): 33 s (12 atoms, 256 k-points) and 55 s (24 atoms, 147 k-points) on 16 vCPUs (Intel Xeon).", "r²SCAN single point with band energies (24 atoms, 243 k-points, bands at 65 k-points, spin-polarised): 97 s on 16 vCPUs (Intel Xeon).", "Together these used 2.5 vCPU-hours."]}}